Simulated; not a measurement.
{"formula": "Na5SnAs3", "space_group": "P2_1/c", "property": "effective masses", "method": {"name": "r²SCAN without spin–orbit coupling or phonons, as the bare bands' conductivity masses, averaged over each edge's carriers at 300 K", "program": "The DFT code and BoltzTraP2 26.3.1", "known_error": "In our tests against HSE06 with spin–orbit coupling, r²SCAN's mean masses were 8% off for the electrons of 12 semiconductors and 13% off for the holes of nine, which were mostly too light."}, "notes": ["A carrier's mass is the harmonic mean over directions.", "The distance to the next band is the least at one k-point, among the states within 0.1 eV of the edge.", "Spin–orbit coupling on its heavy atoms can change the masses markedly."], "structure": {"cell": {"a": 8.521, "b": 7.607, "c": 16.002, "beta": 121.66}, "sites": [["Na", "4e", 0.0059, 0.1604, 0.0821], ["Na", "4e", 0.0917, 0.0043, 0.7595], ["Na", "4e", 0.2544, 0.5225, 0.0872], ["Na", "4e", 0.3147, 0.6415, 0.7432], ["Na", "4e", 0.4104, 0.0393, 0.0886], ["Sn", "4e", 0.3379, 0.1471, 0.4098], ["As", "4e", 0.0587, 0.2317, 0.9171], ["As", "4e", 0.3326, 0.7064, 0.9288], ["As", "4e", 0.3616, 0.2466, 0.2612]], "relaxed_in": "r²SCAN", "starting_structure": "a measured one from the Crystallography Open Database"}, "values": {"electron_mass_mₑ": 0.14, "electron_masses_by_direction_mₑ": {"at 3° from the normal to the ab plane": 0.16, "across that direction": 0.14}, "electron_density_of_states_mass_mₑ": 0.13, "effective_density_of_conduction_states_at_300_K_per_cm3": 1.2e+18, "conduction_bottom_at": "Γ", "distance_to_the_next_conduction_band_eV": 0.55, "hole_mass_mₑ": 0.88, "hole_masses_by_direction_mₑ": {"along b": 0.39, "at 13° from the normal to the bc plane": 1.9, "at 13° from c": 3.6}, "hole_density_of_states_mass_mₑ": 1.4, "effective_density_of_valence_states_at_300_K_per_cm3": 4.1e+19, "valence_top_at": "Γ", "distance_to_the_next_valence_band_eV": 0.0}, "ground_state": {"method": "r²SCAN", "program": "dft", "energy_above_hull_meV_per_atom": 0, "magnetic_order": "none"}, "notes_on_the_results": {"notes": ["The remaining notes are on the crystal's structure and ground state.", "At its size, the gap in r²SCAN is typically 20 to 40% too narrow, by our tests, and can be under half the real one."]}, "run_times": {"this_property": ["r²SCAN single point with band energies, 6 runs (36 atoms, 36 k-points): from 30 s (bands at 26 k-points) to 2.6 min (bands at 320 k-points) on 16 vCPUs (AMD EPYC), summing to 10 min.", "BoltzTraP2, band interpolation and Boltzmann transport (36 atoms, 10 bands, 661 irreducible k-points): 11 s on 4 vCPUs (AMD EPYC).", "Together these used 2.7 vCPU-hours."]}}